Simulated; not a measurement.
{"fragment": "Ir(cyclo[CH2CHCHCHCHCH])(MeCp)", "formula": "IrC12H14", "abbreviations": {"MeCp": "methylcyclopentadienyl, C6H7"}, "face": "Ir(100)", "about": "Part of a network of reactions for the thermal atomic layer deposition of Ir on itself. The slab was cut from the crystal at rev-vdW-DF2's lattice (a = 3.859 Å), and is 7.7 Å thick, with its lowest 60% of atoms held. In rev-vdW-DF2 its surface energy is 22% above that of the lowest face that was tried, (111). In rev-vdW-DF2's tests of this slab with Cl, CO and an adatom, a finer k-mesh than the energies' moved an energy of adsorption by up to 0.009 eV (0.5%), a wider cell (where the site was the same) by 0.02 eV (0.9%), and more held layers by 0.06 eV (3.3%), where the percentages are of those energies' mean size. This face is as it was cut. A real clean Ir(100) takes on a denser, nearly hexagonal top layer, which many adsorbates undo, and which wasn't calculated.", "method": "Plane-wave PAW DFT. rev-vdW-DF2 made the structures and vibrations, from starts that learned potentials proposed, and r²SCAN+rVV10, optB88-vdW and RPBE are single points on those structures. optB88-vdW is close kin to rev-vdW-DF2, so their agreement shows little, and RPBE has no dispersion, so it binds large fragments too weakly. A star marks what is adsorbed. Each fragment is alone in its cell on a clean face, where a film that grows is crowded and rough. Energies are electronic, with no zero-point energy unless they say so. The slab is Ir125, with its lowest 75 atoms held, in a cell of 1.86 nm² by 25 Å, with a dipole correction. Its k-mesh is 2×2 shifted for structures and 3×3 shifted for energies, which are extrapolated from a Gaussian smearing of 0.2 eV. Each energy had a search for lower electronic states. rev-vdW-DF2's also tested for a magnet, and the other methods have spin only where it found one. Free molecules and solids were relaxed in rev-vdW-DF2 too, in cells and meshes of their own, and each method has one cutoff for them and the slab. Atoms count as bonded within 1.22 times the sum of their covalent radii plus 0.1 Å, and hollows of different stacking aren't told apart. Wavenumbers are with the slab held still, so by the reduced mass the stretch of a bond to one of its atoms is too low, by up to about half where that atom is much the lighter.", "search": "The learned potential PET-MAD relaxed 112 starts, which were made by docking it at random sites. It then tried 96 changes to the lowest. Another learned potential relaxed 144 more starts. DFT relaxed 4 of the proposed structures. Its state came from none of those searches' starts, but from a second search or a saddle's descent.", "known_errors": ["Against 9 binding energies of H, O and small molecules on Ru, Rh and Ir, derived from measurements, the mean absolute error was 0.33 eV (29% of the mean size) in rev-vdW-DF2, 0.49 (43%) in r²SCAN+rVV10, 0.33 (29%) in optB88-vdW and 0.29 (25%) in RPBE. In rev-vdW-DF2, all of them were too strong. RPBE's error is mostly that of NH₃ and two alkanes, which it binds too weakly or not at all. In rev-vdW-DF2, 7 differences between them of over 0.2 eV (0.61 on average) were 25% off, and 100% had the right sign. So rev-vdW-DF2 missed our pass mark (0.2 eV and 25%, with differences under 50% off and 85% right in sign). Trends between faces are barely tested. No measured case had a halogen, a precursor or a large ligand, or was on Mo or a compound.", "In all 26 whole reactions that were checked against tabulated enthalpies (of metal halides, carbonyls and RuO₄), all four methods put the way from the gaseous precursor to the film too far uphill, by a mean 1.6 to 1.9 eV a molecule (47% to 57% of the mean size). Their spread doesn't show this error, and how it's shared among the steps is unknown.", "A random 75 early fragments were searched again, about three times as hard and from another seed. In rev-vdW-DF2 that found a state over 0.1 eV lower (3% of a mean formation energy) in 6 of them, by at most 0.8 eV. The larger ones among them had had about 50 to 65 starts on PET-MAD, where later ones have 112."], "first_starts_that_became_something_else_on_PET-MAD": {"Ir(cyclo[C(CH3)CHCCHCH])(cyclo[CH2CHCHCHCHCH])* + H*": 11, "Ir(cyclo[CCHCH2CHCHCH])(MeCp)* + H*": 8, "Ir(cyclo[C(CH3)CCHCHCH])(cyclo[CH2CHCHCHCHCH])* + H*": 7, "Ir(C6H6)(MeCp)* + H*": 6, "others": 13}, "formation_energy_eV": {"reaction": "Ir(solid) + 12 CH4(g) → Ir(cyclo[CH2CHCHCHCHCH])(MeCp)* + 17 H2(g)", "rev-vdW-DF2": 8.37, "r²SCAN+rVV10": 9.26, "optB88-vdW": 8.58, "RPBE": 13.1, "range": "4.73 eV, 48% of their mean size (0.89 eV without RPBE)", "signs": "agree"}, "in_rev-vdW-DF2": {"bonded": "Ir to 4 Ir; C to 1 Ir (×9)", "bonds_to_the_slab_Å": {"Ir1–Ir(s)": [2.51, 2.54, 2.56, 2.58], "C6–Ir(s)": [2.27], "C9–Ir(s)": [2.23], "C11–Ir(s)": [2.12], "C13–Ir(s)": [2.12], "C15–Ir(s)": [2.35], "C17–Ir(s)": [2.16], "C19–Ir(s)": [2.15], "C24–Ir(s)": [2.14], "C26–Ir(s)": [2.19]}, "own_bonds_Å": {"C2–C6": 1.51, "Ir1–C7": 2.04, "C6–C7": 1.51, "C7–C9": 1.51, "C9–C11": 1.5, "C6–C13": 1.5, "C11–C13": 1.5, "C15–C17": 1.46, "C17–C19": 1.51, "C19–C21": 1.52, "C21–C24": 1.52, "C15–C26": 1.43, "C24–C26": 1.49}, "bader_charge_e": -0.35, "bader_charges_e": {"Ir1": 0.12, "C2": 0.03, "C6": -0.06, "C7": -0.12, "C9": -0.09, "C11": -0.1, "C13": -0.1, "C15": -0.09, "C17": -0.09, "C19": -0.12, "C21": 0.06, "C24": -0.08, "C26": -0.09}, "work_function_eV": {"clean": 5.81, "with_it": 4.65}, "d_band_centre_of_the_bonded_atoms_when_clean_eV": -2.03, "largest_move_of_a_slab_atom_Å": 0.27, "wavenumbers_cm-1": "84 107 114 125 128 142 152 167 206 214 226 302 324 340 352 387 408 419 502 522 532 549 572 605 609 634 726 782 796 807 813 824 832 865 880 887 898 901 908 913 944 962 975 986 997 1004 1035 1058 1084 1097 1122 1148 1151 1174 1203 1205 1238 1263 1266 1286 1317 1342 1349 1386 1411 1416 1425 2597 2824 2892 2897 2958 2963 2970 2985 2985 3000 3010 3027 3035 3079", "poses_and_their_eV_above_it_on_the_structures_mesh": [["Ir to 4 Ir; C to 1 Ir (×9)", 0.0], ["Ir to 4 Ir; C to 1 Ir (×7)", 0.29], ["Ir to 4 Ir; C to 1 Ir (×7)", 0.35], ["Ir to 4 Ir; C to 1 Ir (×8)", 0.5]], "structure_Å": "Ir1 0.00 0.00 1.67; C2 -2.49 -2.32 3.09; H3 -3.32 -2.89 2.63; H4 -2.33 -2.71 4.11; H5 -2.80 -1.27 3.16; C6 -1.22 -2.48 2.29; C7 0.00 -1.72 2.76; H8 0.03 -1.48 3.84; C9 1.19 -2.48 2.21; H10 2.16 -2.34 2.70; C11 0.74 -3.89 2.00; H12 1.24 -4.68 2.60; C13 -0.76 -3.89 2.02; H14 -1.25 -4.68 2.60; C15 4.14 2.93 2.15; H16 5.18 2.97 2.49; C17 3.52 1.61 2.09; H18 4.05 0.82 2.65; C19 2.01 1.58 2.17; H20 1.72 0.66 2.77; C21 1.38 2.82 2.80; H22 1.65 2.85 3.88; H23 0.28 2.76 2.74; C24 1.89 4.07 2.12; H25 1.43 4.99 2.52; C26 3.38 4.14 2.13; H27 3.84 5.04 2.56; Ir(s) -1.43 -1.56 0.23; Ir(s) -1.40 1.30 0.04; Ir(s) 1.43 -1.57 0.19; Ir(s) 1.48 1.35 0.10; Ir(s) 1.37 -4.22 0.00; Ir(s) -1.33 -4.22 0.00; Ir(s) 4.15 4.05 0.09; Ir(s) 4.13 1.25 0.05; Ir(s) 1.40 4.02 0.03"}, "notes_on_the_results": {"doubts": ["It is 0.29 eV higher in rev-vdW-DF2 in the lowest pose found with no bond past the usual limit.", "It has a ring that lies on the slab, and holds its Ir by only one carbon, so it's well on the way to splitting."]}, "run_times": ["a search for a fragment's poses with the learned potential PET-MAD (152 atoms): 1,914 s on 16 vCPUs (AMD EPYC).", "relaxations with a learned potential, and not DFT (152 atoms): 34 s on one shared H100.", "rev-vdW-DF2 relaxation of a slab, 5 runs (125 to 152 atoms): 186 to 1,507 s each on 16 vCPUs (AMD EPYC, Intel Xeon).", "a run of the DFT code that needed more memory, 2 runs (125 to 152 atoms): 444 to 450 s each on 16 vCPUs (Intel Xeon).", "rev-vdW-DF2 single point on a slab, with a search for lower electronic states, 2 runs (125 to 152 atoms): 467 to 863 s each on 32 vCPUs (AMD EPYC, Intel Xeon).", "r²SCAN+rVV10 single point on a slab, with a search for lower electronic states, 2 runs (125 to 152 atoms): 405 to 562 s each on 16 vCPUs (AMD EPYC).", "optB88-vdW single point on a slab, with a search for lower electronic states, 2 runs (125 to 152 atoms): 155 to 258 s each on 16 vCPUs (AMD EPYC, Intel Xeon).", "RPBE single point on a slab, with a search for lower electronic states, 2 runs (125 to 152 atoms): 231 to 533 s each on 16 vCPUs (Intel Xeon).", "rev-vdW-DF2 single point on a slab, with a search for lower electronic states (125 atoms): 291 s on 16 vCPUs (Intel Xeon).", "rev-vdW-DF2 force constants of an adsorbate by finite differences in the DFT code, 5 runs (152 atoms): 1,948 to 5,174 s each on 16 vCPUs (AMD EPYC, Intel Xeon)."]}